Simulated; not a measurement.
{"formula": "Cu3VSe4", "space_group": "P-43m", "property": "point defect", "of": {"defect": "Tb on Cu's site"}, "method": {"name": "HSE06 supercell at one k-point, with the atoms held where r²SCAN left them after a search in PBEsol, and corrected for its size, with the 4f electrons of Tb held in the core, as many as Tb³⁺ has", "program": "VASP 6.6.1, with our DFT code for the band gap and the permittivities, and pydefect 0.10.1 for the correction", "known_error": "This sort of defect wasn't checked systematically, but donors' levels deeper than 0.1 eV were 0.3 eV from measured ones on average, and anion vacancies' 0.5 eV; any level at which the 4f shell of Tb gains or loses an electron is missing, and so is any charge that needs one."}, "notes": ["Each charge's spin was chosen at a k-point that splits degenerate levels, and in PBEsol unless another came close there, so a higher one may be the true one. Only the nearest neighbours are listed, so longer bonds may be left out.", "The remaining notes are on the crystal's structure and ground state.", "r²SCAN puts Cu's and Ag's filled d levels too high, so such a compound's gap is typically 0.6 to 1.1 eV too narrow, and can close."], "caution": "Some of these results are doubtful; see the notes after them.", "structure": {"cell": {"a": 5.582}, "sites": [["Cu", "3c", 0, 0.5, 0.5], ["V", "1b", 0.5, 0.5, 0.5], ["Se", "4e", 0.2573, 0.2573, 0.2573]], "relaxed_in": "r²SCAN", "starting_structure": "a calculated one from the Materials Project"}, "values": {"host_band_gap_eV": 1.73, "stable_charges": [2, 1, 0, -1], "transition_levels": [{"charges": "+2/+1", "above_valence_band_eV": 0.04, "below_conduction_band_eV": 1.69}, {"charges": "+1/0", "above_valence_band_eV": 0.57, "below_conduction_band_eV": 1.16}, {"charges": "0/-1", "above_valence_band_eV": 1.15, "below_conduction_band_eV": 0.58}]}, "ground_state": {"method": "r²SCAN", "program": "our DFT code", "energy_above_hull_meV_per_atom": 0, "magnetic_order": "none"}, "notes_on_the_results": {"notes": ["Charges from +2 to −2 were calculated, in a supercell of 48 atoms whose images lie 9.7 Å apart. There, at one mean-value k-point, away from Γ, VASP relaxed 19 defect structures with PBEsol, and then, with r²SCAN, the best at each charge that the defect held. A relaxation stops, often at its first step in the second functional, once it is predicted to gain under 4 meV more in the first or 8 meV in the second, and that gain is counted. One that runs out of steps may have up to 50 meV left. The size correction (after Kumagai and Oba) uses a static permittivity of 8.1.", "VASP then ran HSE06 on four of the defect's structures and on the perfect cell, with the atoms held. Those are the states that were stable in r²SCAN or might become so, and the hybrid hasn't tested any other charge. The valence-band top is the perfect cell's highest level, moved by r²SCAN's step from its k-point to the true top, and the gap of 1.7 eV is HSE06's by our DFT code.", "As the Fermi level rises through the gap, the defect's charge goes from +2 to +1, then 0, then −1. (+2/+1) lies 0.04 eV above the valence-band top and 1.69 eV below the conduction-band bottom. (+1/0) lies 0.57 eV above the valence-band top and 1.16 eV below the conduction-band bottom. (0/−1) lies 1.15 eV above the valence-band top and 0.58 eV below the conduction-band bottom.", "Counting from the valence-band top, the study from r²SCAN's energies, in the same gap, has (+2/+1) at 0.38 eV; (+1/0) at 0.89 eV; (0/−1) at 1.40 eV.", "At a charge of +2, it has 5 Se at 2.68 to 2.99 Å, 2 Cu at 3.05 Å and 1 V at 3.10 Å, where Cu had 4 Se at 2.39 Å and 2 V at 2.79 Å (of which 1 V is now 3.90 Å away and 1 Se is now 3.80 Å away), and lies 1.9 Å off the site, and one Se atom has moved 0.8 Å away from the defect's site. At a charge of +1, with one unpaired electron and 75% of the atoms' spin on one V, it has 5 Se at 2.70 to 3.07 Å, 1 V at 3.00 Å and 2 Cu at 3.07 Å, where Cu had 4 Se at 2.39 Å and 2 V at 2.79 Å (of which 1 V is now 3.85 Å away and 1 Se is now 3.69 Å away), and lies 1.8 Å off the site, and one Se atom has moved 0.8 Å away from the defect's site. At a charge of 0, with two unpaired electrons and 75% of the atoms' spin on two V, it has 4 Se at 2.68 to 2.74 Å and 2 V at 3.07 to 3.14 Å, where Cu had 4 Se at 2.39 Å and 2 V at 2.79 Å, and lies 0.5 Å off the site. At a charge of −1, with three unpaired electrons and 82% of the atoms' spin on two V, it has 4 Se at 2.70 to 2.82 Å and 2 V at 3.01 to 3.24 Å, where Cu had 4 Se at 2.39 Å and 2 V at 2.79 Å, and lies 0.8 Å off the site, and one Se atom has moved 0.8 Å away from the defect's site.", "The 4f electrons of Tb are held in the core, so any band edge, level or trapping that they would bring is left out. That near the valence-band top, and at so high a charge, (+2/+1) may not lie in the gap at all, given the error of the correction for the cell's size."]}, "run_times": {"this_property": ["Our DFT code, r²SCAN single point (8 atoms, 54 k-points): 7 s on 4 vCPUs (AMD EPYC).", "Our DFT code, HSE06 single point with band energies (8 atoms, 5×5×5 k-mesh, bands at 4 k-points): 63 s on 16 vCPUs (AMD EPYC).", "Our DFT code, r²SCAN single point with band energies (8 atoms, 108 k-points, bands at 4 k-points): 13 s on 4 vCPUs (Intel Xeon).", "Our DFT code, r²SCAN DFPT Γ-point phonons, permittivity and Born charges with their ground state (8 atoms, 128 k-points, further k-points of its own for the field's response): 59 s on 4 vCPUs (AMD EPYC 9R45).", "pydefect, finite-size charge corrections, 21 runs: 2 to 3 s each on 4 vCPUs, summing to 50 s.", "Its runs, timed or not, include those on the perfect crystal, and the semilocal search for the defect's structures."]}}